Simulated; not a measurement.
{"formula": "Lu2Si2O7", "space_group": "C2/m", "property": "pair of antisites", "of": {"defect": "Lu and Si on each other's sites", "charge": 0}, "method": {"name": "r²SCAN supercell, relaxed in a fixed cell", "program": "dft", "known_error": "It wasn't checked against measurement; in seven tests a larger cell changed it by up to 0.34 eV, and may change it by more where the two atoms aren't neighbours or leave their sites."}, "notes": ["Two nearby atoms of unlike elements, from among Lu and Si, were exchanged in a supercell of 88 atoms that repeats every 10.4 Å, and all atoms were relaxed in the fixed cell.", "Only the neutral defect was calculated, though in a crystal with a gap a charged one may cost less.", "The remaining notes are on the crystal's structure and ground state.", "The gap in r²SCAN is typically 20 to 30% too narrow, by our tests."], "values": {"energy_to_exchange_two_nearby_atoms_eV": 4.27}, "structure": {"cell": {"a": 6.758, "b": 8.83, "c": 4.727, "beta": 102.08}, "sites": [["Lu", "4g", 0, 0.3075, 0], ["Si", "4i", 0.22, 0, 0.4114], ["O", "2c", 0, 0, 0.5], ["O", "4i", 0.3846, 0, 0.7154], ["O", "8j", 0.2362, 0.1516, 0.2197]], "relaxed_in": "r²SCAN", "starting_structure": "a measured one from the Crystallography Open Database"}, "ground_state": {"method": "r²SCAN", "program": "dft", "energy_above_hull_meV_per_atom": 0, "magnetic_order": "none"}, "notes_on_the_results": {"notes": ["The cheapest pair is Lu–Si (3.49 Å), whose exchange takes 4.27 eV.", "The mean distance to the atoms that were nearest to each site goes from 2.23 to 2.04 Å with Si on Lu's site (6 O, which end at 1.64 to 3.40 Å) and from 1.63 to 2.09 Å with Lu on Si's site (4 O, which end at 2.03 to 2.21 Å). The distances that shorten by 0.4 Å or more, to under 3.6 Å, are 3 O–Si from 2.23 to 1.69 Å, 1 Lu–O from 3.60 to 2.49 Å, 1 Lu–O from 3.60 to 2.62 Å, 2 Lu–O from 3.60 to 3.06 Å, 1 Si–Si from 3.43 to 3.03 Å, 3 O–Si from 4.06 to 3.39 Å and 14 more, which may include new bonds. Besides, 5 O move by 0.7 to 0.9 Å.", "The crystal's gap in r²SCAN is 5.31 eV, and the swap leaves 2.0 electrons in it, about 0.4 eV above the valence band.", "A learned potential (PET-OMat) gave DFT its first guesses, and found no other low minimum by pushing the atoms around this pair, leaving aside any in which it goes back. Also relaxed: Lu–Si (3.43 Å), 0.75 eV higher; Lu–Si (3.46 Å) from its first guess, 0.82 eV higher; Lu–Si (3.46 Å) from a pushed guess, 1.02 eV higher."]}, "run_times": {"this_property": ["The learned potential PET-OMat, relaxations of a supercell with an antisite pair (88 atoms, 3 defect positions): 2.2 min on 16 vCPUs (AMD EPYC).", "r²SCAN relaxation in a fixed cell, 5 runs (88 atoms, 9 k-points): from 4.5 min (7 steps) to 9.4 min (8 steps) on 16 vCPUs, summing to 37 min.", "r²SCAN single point, 10 runs (88 atoms): from 53 s (16 k-points) to 4.3 min (9 k-points, spin-polarised) on 16 vCPUs, summing to 26 min.", "r²SCAN single point, 2 runs (11 atoms): 3 s (72 k-points) and 5 s (128 k-points) on 4 vCPUs (AMD EPYC).", "Together these used 17 vCPU-hours.", "Its runs, timed or not, include those on the perfect crystal."]}}